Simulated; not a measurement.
{"formula": "Mn2TiS6", "space_group": "P-3m1", "property": "band gap and magnetic moments under pressure", "method": {"name": "r²SCAN+rVV10, from cells of slightly less and more volume with the shape and atoms relaxed, at 0 K", "program": "dft", "known_error": "In our tests of r²SCAN on nine mostly stiff crystals without moments, the gap's dE/d ln V was on average 1.0 eV from the measured one and its dE/dP 7 meV per GPa, though a soft crystal's error per GPa can be many times that, and those tests say nothing of a magnet's slopes."}, "notes": ["Its molecules, chains or layers are only weakly bound to one another, so the modulus, and any slope per GPa, is rough.", "The remaining notes are on the crystal's structure and ground state.", "r²SCAN+rVV10 can choose the wrong magnetic order, or give one to a crystal that really has none."], "caution": "Some of these results are doubtful; see the notes after them.", "structure": {"cell": {"a": 3.378, "c": 16.935}, "sites": [["Mn", "2c", 0, 0, 0.3349], ["Ti", "1a", 0, 0, 0], ["S", "2d", "1/3", "2/3", 0.0838], ["S", "2d", "1/3", "2/3", 0.4115], ["S", "2d", "1/3", "2/3", 0.7418]], "relaxed_in": "r²SCAN+rVV10", "starting_structure": "a calculated one, made by putting other elements into a structure from the Materials Project or the Crystallography Open Database and relaxing it with the learned potential PET-OMat"}, "values": {"gap_slope_with_pressure_meV_per_GPa": -166, "gap_slope_with_log_volume_eV": 4.85, "least_direct_gap_slope_with_log_volume_eV": null, "log_moment_slope_with_log_volume": 0.27, "hydrostatic_bulk_modulus_GPa": 29.2}, "ground_state": {"method": "r²SCAN+rVV10", "program": "dft", "energy_above_hull_meV_per_atom": 1, "band_gap_eV": 0.15, "magnetic_order": "ferromagnetic", "kind_of_order_is_decided_in_this_method": false}, "notes_on_the_results": {"notes": ["With 1% less and more volume (steps of 0.01 in ln V), and the shape and atoms relaxed, in the same magnetic order, the pressure changes by +0.31 and −0.28 GPa, which is a bulk modulus of 29.2 GPa. Each 1% of volume changes a by 0.10% and c by 0.79%.", "The r²SCAN+rVV10 gap changes by −49 meV when squeezed and by +48 meV when stretched, so dE/d ln V is 4.85 eV and dE/dP is −165.8 meV per GPa.", "The least direct gap changes by −50 meV when squeezed and by +19 meV when stretched. Those make no single slope. The squeezed side alone gives a dE/d ln V of 4.95 eV and the stretched side 1.87, and neither counts as a result.", "The integral of the spin density's size, which is 0.79 μB per atom, changes by −0.27% when squeezed and by +0.27% when stretched, so d ln m/d ln V is 0.27. The net moment changes by −0.001 and 0.000 μB per formula unit.", "The remaining notes are on the crystal's structure and ground state.", "The crystal's relaxation moved far from the starting structure.", "The magnetic order is undecided, since the lowest states are too close to rank with confidence.", "Calculated moments can open a gap as narrow as this crystal's in one that is really a metal, as r²SCAN's do in TaSe₂, though a real gap may also be wider."]}, "run_times": {"this_property": ["r²SCAN+rVV10 relaxation in a fixed cell, 5 runs (9 atoms, 288 k-points, spin-polarised): from 8 s (1 step) to 18 s (4 steps) on 16 vCPUs (AMD EPYC), summing to 58 s.", "r²SCAN+rVV10 single point with band energies, 3 runs (9 atoms, 288 k-points, bands at 103 k-points, spin-polarised): 12 to 14 s each on 16 vCPUs (AMD EPYC), summing to 39 s.", "Together these used 26 vCPU-minutes."]}}